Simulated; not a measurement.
{"formula": "LiDySe2", "space_group": "R-3m", "property": "lattice thermal conductivity", "of": {"temperature_K": 600}, "method": {"name": "the phonons' Boltzmann equation with three-phonon, four-phonon and isotope scattering, and wave-like tunnelling between branches, on forces from r²SCAN", "program": "Our DFT code, phono3py 4.13 and FourPhonon 1.3, with our own scripts for the force constants", "known_error": "In our tests near 300 K, some in PBEsol, crystals that were too anharmonic for this method or had imaginary modes came out at 0.3 to 4 times the measured value."}, "notes": ["The crystal is taken as perfectly ordered, and any mixing of its elements on one kind of site, as in a solid solution, would usually lower the conductivity, and greatly if their masses differ widely.", "Wavevectors q are in the reciprocal axes of the conventional cell.", "Our tests of these vibrations against measurement had no crystal with a partly filled 4f shell in the core.", "The remaining notes are on the crystal's structure and ground state.", "Dy is calculated as trivalent, with its 4f electrons held in the core, so their moment and levels are left out. Its PAW file is pslibrary's, regenerated with an added f projector that was set by agreement with VASP.", "The gap in r²SCAN is typically 20 to 30% too narrow, by our tests."], "caution": "Some of these results are doubtful; see the notes after them.", "values": {"conductivity_W_per_m_K": null}, "structure": {"cell": {"a": 4.054, "c": 19.463}, "sites": [["Li", "3a", 0, 0, 0], ["Dy", "3b", 0, 0, 0.5], ["Se", "6c", 0, 0, 0.2504]], "relaxed_in": "r²SCAN", "starting_structure": "a calculated one from the Materials Project"}, "ground_state": {"method": "r²SCAN", "program": "our DFT code", "energy_above_hull_meV_per_atom": 0, "magnetic_order_without_4f_moments": "none"}, "notes_on_the_results": {"notes": ["The conductivity isn't settled, since at 600 K the calculated widths of its phonons are on average 37.1% of their frequencies, counting none as over 100%, and we trust this perturbation theory only up to 8%. Without four-phonon scattering, whose calculated rates are unsure once they are so high, the mean width would be 6.9%. The fitted force constants give no imaginary phonon.", "The solution itself came to 0.79 W/(m K), as a mean over directions. That and the figures below may be far off, and count as no values. In our tests, crystals that were too anharmonic mostly came out at 0.4 to 0.9 times their measured conductivities, but CuI at 4 times. The force constants were fitted to the forces in 108 randomly displaced supercells, with Born charges found by perturbation theory in our DFT code with r²SCAN.", "By direction, the solution came to 0.96 W/(m K) in the plane of a and b, and 0.45 along c.", "The heat capacity is 1.78 MJ/(m³ K). In displacements as large as classical thermal motion's, the cubic forces are 30% of the harmonic ones. The strongest bonds set that figure, which says little of a loosely held atom. Over all the modes, most of which carry little heat, the phonons' widths are on average 37.1% of their frequencies, and would be 6.9% without four-phonon scattering. Four-phonon collisions make 28% of the scattering of those that carry the heat.", "Half of the heat is carried by phonons below 55 cm⁻¹, and nine tenths below 92, in a spectrum that reaches 313. Half is carried by free paths of over 4.2 nm, in modes that hold 2.4% of the heat capacity. Half is carried by phonons that are faster than 2.0 km/s, and half by those that live longer than 2.2 ps. These medians follow whichever modes still carry the heat, so more scattering can raise them. Those figures are of the mean over directions. In the worst one, half of the heat is carried by modes that hold 0.23% of the heat capacity, and the carriers' velocities have a median component that way of 1.6 km/s, and their lifetimes a median of 4.2 ps. In the best, those are 1.6%, 1.6 km/s and 2.0 ps.", "By frequency, in steps of 20 cm⁻¹ from zero, the shares of the heat are 9, 22, 26, 24, 12, 1 and 2%, with 4% above 140. By branch, counted from the lowest at each wavevector, the first 6 carry 12, 45, 37, 1, 1 and 1%, and the other 6 together 4%.", "These are the 8 modes with the largest shares of the heat on this mesh of 3,249 wavevectors, each with its number of equivalent wavevectors, its frequency, speed and lifetime, and their joint share: branch 3 at q = (1/19, 0, 0), ×6, 21 cm⁻¹, 4.1 km/s, 12 ps, 4.5%; branch 2 at q = (1/19, 0, 1/3), ×6, 17 cm⁻¹, 2.2 km/s, 22 ps, 2.3%; branch 2 at q = (1/19, 0, 0), ×6, 12 cm⁻¹, 2.5 km/s, 13 ps, 1.7%; branch 3 at q = (0, 0, 1/3), ×2, 19 cm⁻¹, 3.3 km/s, 16 ps, 1.6%; branch 2 at q = (0, 1/19, 1/3), ×6, 17 cm⁻¹, 2.3 km/s, 14 ps, 1.5%; branch 2 at q = (2/19, 0, 1/3), ×6, 27 cm⁻¹, 2.2 km/s, 20 ps, 1.5%; branch 2 at q = (1/19, 1/19, 2/3), ×12, 32 cm⁻¹, 2.0 km/s, 11 ps, 1.3%; branch 1 at q = (1/19, 0, 1/3), ×6, 17 cm⁻¹, 2.2 km/s, 10 ps, 1.1%. The modes nearest Γ also stand for the longer waves that the mesh misses, so their shares, and those of the lowest frequencies, depend on the mesh. The four-phonon rates are sampled at random, so the lifetime and share of a mode that is scattered mostly that way can be far off.", "It would be 46% higher without four-phonon scattering, the same with one isotope of each element, and the same by relaxation times. Tunnelling between modes gives 22% of it, or 0.17 W/(m K), which is left out of the shares of the heat above. Our own correction for the longest sound waves, which phono3py's mesh samples poorly, gives 5% of the conductivity. In grains of 100 nm, whose walls scatter every phonon, it is 0.73 W/(m K), or 92% as much. Of the heat in those grains, tunnelling aside, half is carried below 58 cm⁻¹ and nine tenths below 94, and the lowest three branches carry 93%. With the bulk crystal's tunnelling, the conductivity within such a grain is 0.90 W/(m K) along a, 0.90 along b and 0.40 along c. Tunnelling isn't calculated again for the mean values without four-phonon scattering, with one isotope of each element and in grains, but is held at 0.17 W/(m K).", "By the fitted force constants, the lowest optical mode at Γ is 117 cm⁻¹, moving the atoms mostly perpendicular to c, with 47% of its kinetic energy on Dy, 38% on Se and 15% on Li; and the lowest mode of the waves that double the cell, at q = (0, 0, 3/2), is 30 cm⁻¹, moving the atoms mostly perpendicular to c, with 58% of its kinetic energy on Dy and 42% on Se. Under 40 cm⁻¹ the fit can be off by tens of cm⁻¹, and can hide a weak instability.", "At 600 K its phonons are strongly damped. Heat then also shifts their frequencies, which is left out, and can change the value by a third or more. The 4f levels of Dy, which scatter phonons and hold heat in a real crystal, are left out.", "A separate calculation of its harmonic spectrum, by frozen waves, found no imaginary mode at its own wavevectors.", "The remaining notes are on the crystal's structure and ground state.", "Learned potentials relaxed some other structures of this formula and put them higher, and DFT didn't calculate them, so one may still be lower."]}, "run_times": {"this_property": ["Drawing of randomly displaced supercells: 1 s on 4 vCPUs (Intel Xeon).", "Our DFT code, r²SCAN single point, 16 runs: from 13 s (32 atoms, 12 k-points) to 28 s (32 atoms, 24 k-points) on 16 vCPUs, summing to 4.7 min.", "Our DFT code, r²SCAN single point, 96 runs: from 11 s (16 atoms, 2×2×2 k-mesh) to 68 s (24 atoms, 18 k-points) on 4 vCPUs, summing to 45 min.", "Our DFT code, r²SCAN DFPT permittivity and Born charges with their ground state (4 atoms, 108 k-points, 864-point k-mesh for the field's response in a reduced basis, 1,176-point k-mesh for the sum of the electric susceptibility): 3.4 min on 4 vCPUs (AMD EPYC).", "phono3py and FourPhonon, phonon Boltzmann transport with three-phonon scattering and randomly sampled four-phonon processes, after a fit of force constants to given forces (4 atoms, 3,249 three-phonon q-points): 2.3 min on 16 vCPUs (AMD EPYC).", "Together these used 5.1 vCPU-hours."]}}